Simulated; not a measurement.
{"material": "amorphous SiO₂/largely crystalline HfO₂ with an oxide layer of 50% Ga and 50% Yb", "family": "dipole layers between amorphous silica and largely crystalline hafnia", "design": {"dopant": "Ga", "codopant": "Yb", "share": 50}, "added_cations_1e14_per_cm2": {"Ga": 3.63, "Yb": 3.63}, "method": "Learned potentials made this structure. NEP89 quenched the two films, and PET-MAD relaxed them, and then, with every mass set to 25 u, melted the middle of the stack at 5000 K, held it at 3200 K for 4.5 ps, cooled it to 1400 K in 9 ps and then to 100 K, and relaxed it. r²SCAN in VASP at 420 eV (PAW, Γ point, dipole correction) then relaxed it for up to 12 steps, towards 0.12 eV/Å. Atoms tagged 0 stayed where the potentials put them, and those tagged 2 moved as one body. A threshold shift is the vacuum step of a blank, which is the same stack with a layer of HfO₂, less this stack's. The learned potential is poor for open 4f shells, so it melted Lu in place of Yb, and only the DFT relaxation tells the two apart. There Yb is trivalent, with its 4f electrons held in the core, so their levels are left out of the gap. Our DFT code has no PAW file of Eu, Gd or Yb with 4f in the core, so VASP calculated these cells. The undoped ones are our DFT code's.", "check_against_measurements": "This method missed its check: for six elements, differences between mean shifts were 0.32 V off, where 0.25 was allowed and predicting no change gives 0.44. That supports a large change's direction, and not its size. The other quantities are unchecked. No measured shift was compared for Ga. No measured shift was compared for Yb.", "limits": "There is no silicon channel, gate metal or fixed charge, and the layer was put at the interface by hand. The potentials have no explicit long-range electrostatics. PET-MAD's energies favour large dipoles more than r²SCAN's do, so it probably exaggerates differences between layers. The slab's free faces can set its gap. The melt's height is fixed by an assumed volume for each oxide, which the added thickness mostly repeats.", "note": "This is one small glass. Its step scatters from glass to glass by 0.6 to 1.2 V, depending on the layer, so only the mean of many is a prediction. A state's shares are of its weight inside VASP's PAW spheres, and another division would give other shares.", "zero_of_the_shifts": "The blank only adds HfO₂ to HfO₂, which should shift nothing, yet its vacuum step lies 0.26 ± 0.05 V from that of the stack with no layer, for an unknown cause. So the zero of these shifts is unsure by about that much, and those from the blank were mostly more negative than the measured ones.", "threshold_shift_of_all_cells_V": {"mean": 0.029, "standard_error": 0.077, "cells": 128, "mean_from_the_stack_with_no_layer": 0.294}, "r2SCAN": {"vacuum_step_hafnia_less_silica_eV": -2.255, "slab_gap_eV": 4.271, "highest_filled_state_shares": {"O": 0.93, "Si": 0.0, "Hf": 0.02, "Yb": 0.03, "Ga": 0.01}, "lowest_empty_state_shares": {"O": 0.16, "Si": 0.0, "Hf": 0.82, "Yb": 0.0, "Ga": 0.01}, "threshold_shift_V": 0.311, "largest_force_left_eV_per_angstrom": 0.083, "dopants": {"Ga": {"effective_coordination_number": 4.48, "oxygen_bond_angstrom": 1.917, "share_of_its_oxygens_on_Si": 0.5, "share_of_its_oxygens_on_Hf": 0.56}, "Yb": {"effective_coordination_number": 5.02, "oxygen_bond_angstrom": 2.184, "share_of_its_oxygens_on_Si": 0.52, "share_of_its_oxygens_on_Hf": 0.48}}, "Si_O_Si_bridges": 40, "oxygens_on_one_Si": 16, "O_O_bonds": 0}, "structure_from_the_learned_potentials": {"cell_angstrom": [10.5, 10.5, 29.0], "elements": "O O O O O Si Si O Si Si Si Si O O O O O O Si O O O Si O Si Si O Si Si O O O O O O Si O O O O Si O O O O Si Si Si O O O Si Si Si O O O O O O O Si O O O Si O O Si Si O O Hf Hf O Hf Hf O Hf O O O O O Hf O O O O Hf O O Hf Hf Hf Hf Hf O Hf O O Hf Hf O O O O O O O O Hf O O Hf O Hf O O O O O Hf O O Hf O O O O O Hf O O O O Hf O Hf O O O Hf O O Yb O O Yb O O O O O Ga Ga O Ga Yb O Yb O O Ga", "tags": "11100010101011010011110001001100010111001110101101010011110111000111000021212112221112111112212111112221211122222222222121111112212221112112122211111111111111111111", "positions_angstrom": [[7.242, 0.571, 9.902], [1.277, 8.001, 9.717], [9.744, 7.236, 14.998], [3.056, 2.138, 5.391], [9.836, 2.84, 7.684], [6.588, 8.017, 8.641], [9.358, 8.162, 11.373], [6.633, 6.939, 7.437], [2.838, 8.262, 9.448], [5.746, 5.693, 6.949], [6.003, 1.292, 10.712], [9.728, 3.36, 6.13], [9.321, 9.589, 10.589], [2.953, 9.993, 12.918], [7.892, 8.933, 8.486], [1.361, 3.322, 11.823], [4.562, 0.267, 6.558], [6.863, 2.815, 7.624], [6.836, 6.722, 11.568], [0.283, 1.086, 12.519], [6.431, 1.676, 12.236], [6.384, 7.305, 10.091], [1.737, 2.535, 6.225], [1.404, 1.349, 7.301], [3.181, 6.99, 6.804], [0.612, 6.536, 9.924], [0.522, 5.616, 8.633], [4.098, 9.515, 7.425], [0.23, 6.977, 13.75], [4.628, 0.412, 10.814], [2.936, 9.624, 8.577], [5.341, 8.984, 8.314], [10.031, 4.957, 6.255], [10.482, 8.047, 12.534], [1.696, 6.51, 6.403], [0.224, 2.256, 11.344], [3.656, 8.471, 10.842], [6.825, 8.899, 14.693], [3.284, 7.019, 8.439], [5.412, 4.876, 8.31], [6.03, 4.072, 15.621], [0.526, 1.688, 9.831], [7.212, 5.188, 11.583], [1.871, 3.975, 6.993], [5.745, 5.624, 16.061], [6.883, 3.196, 6.029], [1.587, 4.848, 12.296], [5.694, 8.204, 13.811], [3.531, 8.483, 6.302], [2.929, 5.071, 13.098], [0.426, 2.668, 5.269], [4.087, 9.729, 11.793], [5.512, 3.273, 8.424], [0.095, 1.511, 8.256], [9.607, 6.9, 10.372], [7.94, 7.836, 12.051], [1.546, 5.781, 10.978], [0.329, 5.442, 13.234], [6.562, 4.777, 5.9], [8.543, 1.478, 13.942], [9.29, 2.941, 11.39], [8.491, 10.184, 9.303], [9.449, 0.382, 8.159], [4.343, 6.039, 6.224], [8.344, 2.953, 5.422], [10.15, 1.061, 14.006], [5.631, 2.681, 9.926], [5.792, 6.899, 12.847], [0.892, 5.282, 7.095], [4.426, 1.811, 6.182], [4.299, 2.592, 7.605], [5.72, 2.302, 5.334], [7.432, 1.81, 23.301], [0.471, 2.668, 19.653], [2.18, 0.667, 23.72], [0.394, 8.124, 19.503], [3.932, 1.817, 23.3], [6.895, 1.344, 18.959], [8.985, 0.409, 18.372], [2.176, 5.92, 23.728], [0.429, 3.07, 21.722], [9.18, 8.36, 23.67], [4.103, 9.4, 17.97], [2.221, 4.255, 20.105], [5.507, 5.317, 18.145], [5.684, 0.666, 23.724], [3.877, 6.668, 17.925], [4.267, 1.482, 18.298], [2.19, 1.655, 19.839], [7.514, 3.102, 19.614], [9.132, 1.796, 19.873], [0.427, 5.596, 21.914], [3.927, 7.07, 23.298], [0.288, 8.672, 15.967], [9.18, 9.728, 22.191], [3.918, 8.134, 19.482], [7.406, 8.222, 19.631], [5.64, 3.989, 20.002], [9.485, 5.293, 18.166], [9.026, 6.999, 19.332], [9.177, 5.918, 23.731], [0.429, 1.813, 23.301], [5.681, 9.731, 22.195], [0.711, 4.031, 18.165], [5.679, 5.922, 23.727], [2.102, 9.424, 19.839], [7.433, 9.377, 17.977], [5.951, 3.286, 17.05], [7.432, 0.345, 21.903], [5.679, 3.109, 23.675], [9.18, 3.105, 23.683], [2.179, 9.734, 22.192], [2.176, 8.362, 23.664], [0.428, 8.322, 21.711], [7.43, 7.067, 23.3], [0.428, 0.348, 21.905], [9.179, 4.477, 22.209], [7.439, 3.068, 21.722], [5.676, 8.363, 23.67], [0.098, 2.349, 14.966], [3.93, 8.322, 21.712], [4.6, 3.616, 14.961], [2.216, 5.533, 18.31], [10.42, 9.305, 17.834], [9.557, 4.17, 16.434], [5.737, 0.071, 17.857], [2.123, 6.957, 19.776], [7.434, 8.317, 21.714], [3.928, 5.595, 21.915], [7.317, 3.644, 14.728], [3.933, 0.348, 21.908], [5.679, 4.483, 22.206], [2.181, 3.108, 23.675], [0.293, 1.33, 18.087], [9.35, 4.269, 19.987], [3.8, 4.159, 18.117], [0.428, 7.069, 23.297], [5.657, 9.441, 20.049], [3.756, 2.884, 19.68], [9.178, 0.662, 23.721], [9.173, 9.494, 20.076], [7.431, 5.594, 21.914], [2.176, 4.481, 22.204], [3.931, 3.07, 21.718], [2.118, 9.541, 16.055], [3.572, 5.718, 14.903], [1.639, 7.522, 14.474], [2.064, 5.008, 16.177], [2.265, 0.341, 17.962], [5.871, 6.903, 19.411], [2.436, 2.124, 16.528], [4.306, 7.9, 14.643], [5.344, 0.805, 15.934], [7.53, 4.775, 18.312], [8.76, 2.699, 15.678], [4.261, 2.358, 16.451], [10.274, 10.144, 14.768], [1.068, 3.418, 16.256], [6.654, 0.434, 14.244], [8.285, 1.246, 16.666], [7.682, 3.413, 12.496], [0.516, 6.735, 17.798], [5.423, 9.48, 12.754], [2.833, 9.024, 14.449]]}, "structure_after_r2SCAN": {"cell_angstrom": [10.5, 10.5, 29.0], "elements": "O O O O O Si Si O Si Si Si Si O O O O O O Si O O O Si O Si Si O Si Si O O O O O O Si O O O O Si O O O O Si Si Si O O O Si Si Si O O O O O O O Si O O O Si O O Si Si O O Hf Hf O Hf Hf O Hf O O O O O Hf O O O O Hf O O Hf Hf Hf Hf Hf O Hf O O Hf Hf O O O O O O O O Hf O O Hf O Hf O O O O O Hf O O Hf O O O O O Hf O O O O Hf O Hf O O O Hf O O Yb O O Yb O O O O O Ga Ga O Ga Yb O Yb O O Ga", "tags": "11100010101011010011110001001100010111001110101101010011110111000111000021212112221112111112212111112221211122222222222121111112212221112112122211111111111111111111", "positions_angstrom": [[7.221, 0.6, 9.823], [1.221, 8.054, 9.63], [9.78, 7.308, 14.932], [3.056, 2.138, 5.391], [9.836, 2.84, 7.684], [6.588, 8.017, 8.641], [9.316, 8.194, 11.333], [6.633, 6.939, 7.437], [2.802, 8.259, 9.425], [5.746, 5.693, 6.949], [5.984, 1.285, 10.637], [9.728, 3.36, 6.13], [9.262, 9.644, 10.606], [2.992, 10.136, 12.796], [7.892, 8.933, 8.486], [1.381, 3.391, 11.735], [4.562, 0.267, 6.558], [6.863, 2.815, 7.624], [6.806, 6.735, 11.534], [0.355, 1.11, 12.4], [6.432, 1.628, 12.165], [6.336, 7.345, 10.092], [1.737, 2.535, 6.225], [1.404, 1.349, 7.301], [3.181, 6.99, 6.804], [0.553, 6.6, 9.868], [0.522, 5.616, 8.633], [4.098, 9.515, 7.425], [0.259, 7.028, 13.679], [4.615, 0.415, 10.672], [2.936, 9.624, 8.577], [5.341, 8.984, 8.314], [10.031, 4.957, 6.255], [10.473, 8.065, 12.45], [1.696, 6.51, 6.403], [0.28, 2.296, 11.259], [3.609, 8.457, 10.825], [6.863, 8.967, 14.575], [3.284, 7.019, 8.439], [5.412, 4.876, 8.31], [6.188, 4.302, 15.361], [0.603, 1.683, 9.788], [7.191, 5.211, 11.484], [1.871, 3.975, 6.993], [5.883, 5.858, 15.768], [6.883, 3.196, 6.029], [1.616, 4.913, 12.201], [5.726, 8.269, 13.711], [3.531, 8.483, 6.302], [3.014, 5.141, 12.893], [0.426, 2.668, 5.269], [4.093, 9.759, 11.679], [5.512, 3.273, 8.424], [0.095, 1.511, 8.256], [9.54, 6.961, 10.291], [7.915, 7.836, 12.037], [1.499, 5.897, 10.939], [0.408, 5.48, 13.216], [6.562, 4.777, 5.9], [8.606, 1.593, 13.762], [9.335, 2.964, 11.243], [8.475, 10.2, 9.279], [9.449, 0.382, 8.159], [4.343, 6.039, 6.224], [8.344, 2.953, 5.422], [10.203, 1.132, 13.872], [5.65, 2.724, 9.939], [5.769, 6.898, 12.825], [0.892, 5.282, 7.095], [4.426, 1.811, 6.182], [4.299, 2.592, 7.605], [5.72, 2.302, 5.334], [7.57, 2.084, 22.95], [0.589, 2.971, 19.32], [2.317, 0.941, 23.37], [0.55, 8.409, 19.22], [4.069, 2.091, 22.95], [6.997, 1.615, 18.746], [9.138, 0.685, 18.092], [2.314, 6.195, 23.378], [0.567, 3.344, 21.371], [9.317, 8.634, 23.319], [4.212, 9.673, 17.692], [2.382, 4.558, 19.776], [5.65, 5.6, 17.834], [5.822, 0.941, 23.373], [4.027, 6.929, 17.625], [4.4, 1.743, 18.024], [2.307, 1.973, 19.49], [7.64, 3.39, 19.265], [9.26, 2.104, 19.539], [0.565, 5.87, 21.563], [4.065, 7.345, 22.948], [0.375, 8.747, 15.846], [9.318, 10.002, 21.841], [4.065, 8.388, 19.154], [7.568, 8.481, 19.3], [5.779, 4.287, 19.665], [9.612, 5.591, 17.825], [9.187, 7.292, 19.004], [9.315, 6.193, 23.381], [0.566, 2.087, 22.951], [5.819, 10.006, 21.845], [0.832, 4.365, 17.89], [5.817, 6.197, 23.377], [2.231, 9.716, 19.566], [7.586, 9.658, 17.68], [6.12, 3.542, 16.805], [7.57, 0.619, 21.553], [5.817, 3.383, 23.325], [9.318, 3.379, 23.333], [2.316, 10.008, 21.841], [2.314, 8.636, 23.314], [0.566, 8.596, 21.361], [7.568, 7.342, 22.95], [0.566, 0.623, 21.555], [9.317, 4.752, 21.858], [7.577, 3.342, 21.372], [5.813, 8.637, 23.32], [0.187, 2.453, 14.762], [4.068, 8.597, 21.362], [4.772, 3.814, 14.695], [2.367, 5.8, 17.978], [10.584, 9.624, 17.626], [9.71, 4.373, 16.155], [5.872, 0.331, 17.668], [2.259, 7.247, 19.428], [7.572, 8.591, 21.363], [4.066, 5.869, 21.565], [7.469, 3.877, 14.465], [4.071, 0.623, 21.557], [5.817, 4.757, 21.855], [2.319, 3.382, 23.325], [0.408, 1.656, 17.751], [9.469, 4.563, 19.649], [3.945, 4.436, 17.786], [0.565, 7.344, 22.947], [5.805, 9.727, 19.709], [3.886, 3.173, 19.346], [9.316, 0.936, 23.371], [9.286, 9.777, 19.773], [7.569, 5.869, 21.564], [2.314, 4.755, 21.854], [4.069, 3.344, 21.368], [2.156, 9.702, 15.893], [3.716, 5.863, 14.624], [1.665, 7.651, 14.342], [2.188, 5.208, 15.9], [2.364, 0.595, 17.682], [6.014, 7.2, 19.083], [2.574, 2.351, 16.253], [4.323, 8.038, 14.528], [5.476, 1.007, 15.709], [7.674, 5.112, 17.978], [8.867, 2.916, 15.412], [4.408, 2.565, 16.164], [10.275, 10.226, 14.653], [1.167, 3.61, 15.984], [6.758, 0.487, 14.08], [8.349, 1.525, 16.467], [7.686, 3.405, 12.287], [0.665, 7.064, 17.455], [5.453, 9.484, 12.597], [2.859, 9.155, 14.306]]}, "run_times": ["melt and quench of 2 cells with the learned potential PET-MAD, 64 runs (164 atoms): 2,583 to 5,877 s each on 4 vCPUs (AMD EPYC, Intel Xeon).", "r²SCAN relaxation in VASP, 128 runs (164 atoms): 961 to 6,635 s each on 16 vCPUs (AMD EPYC, Intel Xeon).", "HSE06 single point in VASP, 4 runs (164 atoms): 1,147 to 1,885 s each on 16 vCPUs (AMD EPYC, Intel Xeon)."]}